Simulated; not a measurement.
{"formula": "CoTaTe2", "space_group": "P2_1/c", "property": "one free layer's structure and bands, and the energy to peel it off the crystal", "method": {"name": "r²SCAN+rVV10", "program": "dft", "known_error": "Layers with moments or a Hubbard U are all but untested against measurement, and in our tests of r²SCAN+rVV10 on others its exfoliation energies lay within the wide scatter of measurements for three crystals and 35% under the one measurement for a fourth, and of gapless layers only graphene has been compared, whose work function it put 0.3 eV too low."}, "notes": ["The layer's values leave out spin–orbit coupling.", "The free layer keeps the order of spins that it has within the crystal, and no other was tried.", "r²SCAN can give a metal moments that the real one lacks, so the layer's may be false, and so may the bands that it has with them.", "The shortest contact between the crystal's layers is Te–Te.", "The layer was relaxed with about 14 Å of vacuum between its images, keeping its symmetry, and wasn't tested for distortions or unstable vibrations. Its cell is converged to about 0.3% by its stress, with any steps made between relaxations in fixed cells.", "The space group and the ground state are the bulk crystal's, as are the sizes of the errors in the later notes, though their warnings about the method hold for the layer too.", "The remaining notes are on the crystal's structure and ground state.", "A real form can lie above another if it is made at high pressure or temperature. DFT can also misrank two forms, as r²SCAN puts rutile above anatase, and hcp Co above bcc.", "r²SCAN+rVV10 can give a metal moments that are too large, or that the real one lacks, and can choose the wrong order."], "caution": "Some of these results are doubtful; see the notes after them.", "structure": {"free_layer": {"layer_group_in_its_standard_setting": "p2_1/b11", "cell": {"a": 6.305, "b": 7.752, "gamma": 90.0}, "columns": ["element", "x", "y", "height_Å", "moment_within_its_sphere_μB"], "atoms": [["Co", 0.1524, 0.4866, -0.749, -1.06], ["Co", 0.3476, 0.9866, -0.749, -1.06], ["Co", 0.6524, 0.0134, 0.749, 1.06], ["Co", 0.8476, 0.5134, 0.749, 1.06], ["Ta", 0.5249, 0.6949, -0.114, 0.02], ["Ta", 0.9751, 0.1949, -0.114, 0.02], ["Ta", 0.0249, 0.8051, 0.114, -0.02], ["Ta", 0.4751, 0.3051, 0.114, -0.02], ["Te", 0.2488, 0.7347, -2.31, 0.0], ["Te", 0.2512, 0.2347, -2.31, 0.0], ["Te", 0.7442, 0.9562, -1.715, 0.01], ["Te", 0.7558, 0.4561, -1.715, 0.01], ["Te", 0.2442, 0.5438, 1.715, -0.01], ["Te", 0.2558, 0.0439, 1.715, -0.01], ["Te", 0.7488, 0.7653, 2.31, 0.0], ["Te", 0.7512, 0.2653, 2.31, 0.0]], "relaxed_in": "r²SCAN+rVV10"}, "bulk_crystal": {"cell": {"a": 8.257, "b": 6.297, "c": 7.77, "beta": 115.24}, "sites": [["Co", "4e", 0.1028, 0.1518, 0.0594], ["Ta", "4e", 0.0154, 0.525, 0.8114], ["Te", "4e", 0.2276, 0.7442, 0.6453], ["Te", "4e", 0.3103, 0.25, 0.9055]], "relaxed_in": "r²SCAN+rVV10", "starting_structure": "a measured one from the Crystallography Open Database"}}, "values": {"exfoliation_energy_meV_per_Å2": 23.4, "exfoliation_energy_meV_per_atom": 72, "layer_band_gap_eV": 0.0, "layer_work_function_eV": 4.55, "layer_magnetic_order": "antiferromagnetic", "layer_thickness_between_outermost_nuclei_Å": 4.62, "layer_strain_when_freed_percent": {"least": -0.2, "greatest": 0.1}, "layer_spacing_in_the_crystal_Å": 7.47, "shortest_contact_between_layers_Å": 3.92}, "ground_state": {"method": "r²SCAN+rVV10", "program": "dft", "energy_above_hull_meV_per_atom": 83, "magnetic_order": "antiferromagnetic"}, "notes_on_the_results": {"notes": ["The layer's bands touch or nearly do, so in this method any gap is under 0.05 eV.", "Another pattern of opposed spins may be lower in the crystal.", "The remaining notes are on the crystal's structure and ground state.", "The crystal lies 83 meV per atom above another structure of this formula, one from Alexandria in space group P3m1.", "Against the structure on which the magnetic orders were first compared, the lowest one's relaxation strains the crystal by up to 1.5% and shifts atoms by up to 0.06 Å."]}, "run_times": {"this_property": ["r²SCAN+rVV10 single point, 11 runs (16 atoms, spin-polarised): from 59 s (63 k-points, cell with vacuum) to 3.4 min (567 k-points) on 16 vCPUs (AMD EPYC), summing to 25 min.", "r²SCAN+rVV10 relaxation in a fixed cell, 4 runs (16 atoms, 63 k-points, spin-polarised, cell with vacuum): from 87 s to 1.9 min (both of those: 5 steps) on 16 vCPUs (AMD EPYC), summing to 6.8 min.", "r²SCAN+rVV10 single point with band energies, 2 runs (16 atoms, 63 k-points, spin-polarised, cell with vacuum): 1.8 min (bands at 22 k-points) and 4.0 min (bands at 106 k-points) on 16 vCPUs (AMD EPYC).", "Together these used 10 vCPU-hours."]}}